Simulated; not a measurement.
{"formula": "BeAl2O4", "space_group": "Pnma", "property": "the elastic constants, and the bulk, shear and Young's moduli", "method": {"name": "small strains, starting from the crystal as relaxed in vdW-DF3-opt2", "program": "VASP 6.6.1", "run_in": "vdW-DF3-opt2", "as_run": ["VASP strained the relaxed crystal, in vdW-DF3-opt2."], "in_general": "The cell is strained slightly along each independent direction, its atoms are relaxed, and the elastic constants are read from the stresses, in the ground state's own method and magnetic order. The moduli are Hill's means for a dense polycrystal at 0 K. They say how a perfect crystal gives at first, and nothing of when it yields or breaks. Our DFT code, VASP or ABINIT gives the forces and stresses, and our own scripts fit the constants to them. Outside our DFT code they also relax the atoms, and they correct VASP's stress for its cutoff."}, "notes": ["VASP strained the relaxed crystal, in vdW-DF3-opt2."], "values": {"bulk_modulus_in_GPa": 222, "shear_modulus_in_GPa": 154, "Young's_modulus_in_GPa": 374}, "structure": {"cell": {"a": 9.447, "b": 5.501, "c": 4.444}, "sites": [["Be", "4c", 0.0926, 0.25, 0.433], ["Al", "4a", 0, 0, 0], ["Al", "4c", 0.2728, 0.25, 0.9945], ["O", "4c", 0.0904, 0.25, 0.7867], ["O", "4c", 0.4334, 0.25, 0.2406], ["O", "8d", 0.1634, 0.0158, 0.2567]], "relaxed_in": "vdW-DF3-opt2", "starting_structure": "a measured one from the Crystallography Open Database"}, "notes_on_the_results": {"notes": ["Elastic constants in GPa (atoms relaxed under strains of about 1%, x along a and y in the plane of a and b): C₁₁ = 418, C₁₂ = 118, C₁₃ = 105, C₂₂ = 443, C₂₃ = 99.0, C₃₃ = 500, C₄₄ = 140, C₅₅ = 147, C₆₆ = 140.", "A polycrystal, by Hill's mean: bulk modulus 222 GPa, shear modulus 154 GPa, Young's modulus 374 GPa, Poisson's ratio 0.22."]}, "run_times": {"this_calculation": ["The learned potential PET-OMat, finite-difference Hessian to precondition DFT's relaxation, 6 runs (28 atoms): 10 to 11 s each on 4 vCPUs (AMD EPYC), summing to 62 s.", "VASP, vdW-DF3-opt2 relaxation in a fixed cell for the elastic constants, 6 runs (28 atoms, 80 k-points, 3 steps): 2.2 to 3.7 min each on 32 vCPUs, summing to 19 min.", "Together these used 10 vCPU-hours."]}}